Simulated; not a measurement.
{"material": "rutile TiO₂ with 4 Sc for Ti and 4 Sb for Ti in 8 formula units, in the lowest arrangement found, stress-free", "wanted": "its permittivity, soft modes and gap, as a capacitor's dielectric", "series": ["rutile TiO₂ with 4 Sc for Ti in 8 formula units, made neutral, in the lowest arrangement found, stress-free: what makes it neutral changes", "rutile TiO₂ with 4 M for Ti and 4 Sb for Ti in 8 formula units, in the lowest arrangement found, stress-free: M changes", "rutile TiO₂ with 4 Sc for Ti and 4 M for Ti in 8 formula units, in the lowest arrangement found, stress-free: M changes", "rutile TiO₂ with n times 1 Sc for Ti and 1 Sb for Ti, in the lowest arrangement found, stress-free: the share changes"], "method": "Plane-wave PAW DFT in VASP 6.6.1 (a patched build, r10), at 0 K and without spin, in a neutral periodic cell, Sc₄Sb₄O₁₆. It has a cutoff of 600 eV, mostly the GW potentials, a correction for Pulay stress, and 16 k-points, moved a quarter of a step off Γ. The learned potential PET-MAD relaxed all 7 distinct arrangements of the added and missing atoms. It then searched for distortions from 188 shaken starts, and PBEsol relaxed its lowest minimum. The arrangements had two searches, of which the second and longer favoured symmetric ones, and replaced the first only if PBEsol put it 3 meV per formula unit lower. As the cell repeats, its added Sb and Sc atoms form an endless network of sites under 4.7 Å apart. Each functional relaxed the atoms and the lattice itself, and went on downhill wherever a vibration at Γ was unstable, alone or with a strain, whose stiffness was taken from the learned potential. So only distortions with this cell's period were tried. Force constants are by central differences: along all 69 directions in PBEsol, and along the soft and polar ones (8 in r²SCAN+rVV10 and 8 in the LDA) in the others, with PBEsol's between the rest. Optical permittivities and Born charges are by perturbation theory, which VASP doesn't have for meta-GGAs. So each permittivity that is labelled r²SCAN+rVV10 has that functional's structure and forces, but PBEsol's optical part and Born charges on that structure. For fields of 1 MV/cm, the atoms are relaxed at fixed strain under the field's forces on their zero-field Born charges, with the symmetry that the field leaves. Gaps are on a finer mesh through Γ. A hybrid's is for the r²SCAN+rVV10 structure, as PBEsol's gap there plus the hybrid's change from it on a coarse mesh. The dielectric-dependent hybrid is PBE0 with its share of exact exchange set to 1 over PBEsol's mean optical permittivity there.", "definitions": "Permittivities are relative and at fixed strain, for one domain with classical ions at 0 K, and have no part from moving walls, hopping defects or carriers. a, b and c are the conventional axes of the ideal rutile structure, as this cell deforms them. Where it shears them, values along a, b and c are along the three perpendicular directions that lie nearest to them. A mean is a third of the trace. A numerical range is for every force constant being 0.1 eV/Å² stiffer or softer, and a permittivity is given as over a value where a direction that carries a dipole is too flat to resolve. The permittivity between two fields is the change in electric displacement over the change in field, each applied to the relaxed cell. An axis's soft mode is the lowest transverse vibration that gives at least a tenth of the ions' permittivity along it, or else the one that gives most. Where several give about a tenth, a slight change in the forces can change which that is. A negative frequency is an imaginary one. A polar distortion is one that allows a polarisation which the ions on their ideal sites wouldn't, and may be only a dopant's off-centring. Shifts are from the nearest ideal sites, less the anions' mean shift. Their polarisation has no part from the electrons, and includes that of the atoms that move around a dopant or vacancy, which isn't ferroelectricity. Space groups hold within 0.012 Å, and coordinations are Hoppe's effective ones. A cell's framework is the bonds of the cations on Ti's sites, up to 1.3 times each one's mean length. The cell counts as its phase while it keeps most of the ideal framework's bonds, gains few others, and keeps roughly its shape, so it may be tilted, distorted, or rebuilt around a dopant.", "known_errors": ["Against measurements, where the first method is judged by marks that were set beforehand. In these checks alone, a cell with any polar distortion counts as having a 1/ε of 0, since none of the measured crystals is ferroelectric.", "1/ε of rutile, anatase, SnO₂ and GeO₂ at room temperature, in r²SCAN+rVV10, PBEsol and the LDA: 7 values are off by a mean 27%, 31% and 21%, or with signs −23%, −31% and −19% (mark 20%). That misses.", "1/ε of rutile, titanates and BaZrO₃ under 50 K, in r²SCAN+rVV10, PBEsol and the LDA: 6 values are off by a mean 32%, 49% and 31%, or with signs −27%, −49% and −2.7% (mark 20%). That misses.", "1/ε between undoped oxides or their axes, in r²SCAN+rVV10, PBEsol and the LDA: 20 changes are off by 23%, 24% and 26% of their mean size (mark 50%); the sign is right in 20, 20 and 20 of 20 (mark 80%). That passes. Scored again afterwards, with each polar cell's own permittivity: 20 changes are off by 24%, 26% and 26% of their mean size; the sign is right in 20, 19 and 20 of 20.", "1/ε with doping or alloying, in rutile, perovskites and MgO, where Al in rutile has only a sign, in r²SCAN+rVV10, PBEsol and the LDA: 7 changes are off by 132%, 122% and 136% of their mean size (mark 50%); the sign is right in 8, 5 and 7 of 10 (mark 80%). That misses. Scored again afterwards, with each polar cell's own permittivity: 7 changes are off by 62%, 72% and 63% of their mean size; the sign is right in 8, 6 and 7 of 10.", "SrTiO₃'s permittivity between ±1 MV/cm at room temperature, from a fit that is probably extrapolated, and which of two directions in rutile a field lowers more, in r²SCAN+rVV10, PBEsol and the LDA: 1 value is off by 39%, 54% and 17%, or with signs 39%, 54% and 17% (mark 30%); the sign is right in 1, 1 and 1 of 1 (mark 100%). That misses.", "Undoped oxides' soft modes at room temperature, in r²SCAN+rVV10, PBEsol and the LDA: 11 values are off by a mean 17%, 27% and 15%, or with signs −14%, −27% and −9% (mark 15%). That misses.", "Undoped oxides' lattice constants at room temperature, in r²SCAN+rVV10, PBEsol and the LDA: 12 values are off by a mean 0.2%, 0.3% and 1.2%, or with signs −0.2%, −0.3% and −1.2% (mark 0.5%). That passes.", "Undoped oxides' optical permittivity, which for the first method is PBEsol's on its structure, in r²SCAN+rVV10, PBEsol and the LDA: 7 values are off by a mean 15%, 16% and 15%, or with signs 15%, 16% and 15% (mark 10%). That misses.", "Undoped oxides' gaps, mostly optical ones, in HSE06, the dielectric-dependent hybrid, r²SCAN+rVV10, PBEsol and the LDA: 18 values are off by a mean 8%, 6%, 29%, 42% and 40%, or with signs −2.6%, 3.0%, −29%, −42% and −40% (mark 10%); 11 changes are off by 38%, 20%, 38%, 48% and 43% of their mean size (mark 50%); the sign is right in 10, 11, 10, 9 and 10 of 11 (mark 80%). That passes.", "Undoped rutile TiO₂ is much too soft here. Its permittivity in r²SCAN+rVV10 is about 270 along a and 440 along c, against a measured 90 and 167 at room temperature, and 115 and 251 at 4 K (Samara and Peercy). So it probably turns polar too readily with strain or dopants. In PBEsol even the stress-free crystal distorts, by its vibration at (½, ½, ¼), which the real one doesn't.", "A ferroelectric cell's permittivity is that of one frozen domain. So a dopant or strain that makes it more polar can lower it here, and yet raise it at room temperature, by bringing the Curie point nearer. No such permittivity has a check against measurements.", "A finer k-mesh moved a soft mode's force constant by up to 0.1 eV/Å² in rutile, anatase and SrTiO₃, which is about 3% of a permittivity of 100, and 30% of one of 1,000. Equivalent axes can differ by as much. Four cases were repeated whole on finer meshes, which moved their gaps by under 1%.", "In the first 63 repeats in Quantum ESPRESSO, with other potentials, PBEsol's 1/ε differed by a median 3%. Soft crystals differed more: KTaO₃'s permittivity was about 330 here and 2,500 there, and BaO's 109 and 75.", "A doped cell is one arrangement, and not an average over them. So the arrangement, and the cell's shape, can decide the sign of a change, and of a trend with the share.", "The learned potential slightly favours polar forms. Of the first 135 cells that were searched again from another seed, two ended lower, by 1 and 4 meV per formula unit. "], "static_permittivity_along_a_b_c": {"r²SCAN+rVV10": [13.5, 13.5, 14.6], "PBEsol": [14.7, 14.7, 15.7], "LDA": [13.9, 13.9, 15.1]}, "mean_static_permittivity": {"r²SCAN+rVV10": 13.9, "PBEsol": 15.0, "LDA": 14.3}, "principal_static_permittivities": {"r²SCAN+rVV10": [12.9, 14.1, 14.6], "PBEsol": [13.9, 15.4, 15.7], "LDA": [13.4, 14.5, 15.1]}, "optical_permittivity_along_a_b_c": {"PBEsol on the r²SCAN+rVV10 structure": [4.39, 4.39, 4.92], "PBEsol": [4.43, 4.43, 4.97], "LDA": [4.38, 4.38, 4.91]}, "along c (the most polarisable axis in PBEsol)": {"static_permittivity's_numerical_range": {"r²SCAN+rVV10": [14.5, 14.6], "PBEsol": [15.6, 15.7], "LDA": [15.0, 15.1]}, "permittivity_between_fields_of_±1_MV_per_cm": {"r²SCAN+rVV10": 14.6, "PBEsol": 15.7, "LDA": 15.0}, "polarisation_gained_in_each_field_uC_per_cm2": {"r²SCAN+rVV10": [1.21, 1.21], "PBEsol": [1.3, 1.3], "LDA": [1.24, 1.24]}, "energy_stored_in_each_field_J_per_cm3": {"r²SCAN+rVV10": [0.61, 0.61], "PBEsol": [0.65, 0.65], "LDA": [0.62, 0.62]}}, "soft_mode_along_a_b_c_per_cm": {"r²SCAN+rVV10": [255, 255, 399], "PBEsol": [240, 240, 378], "LDA": [247, 247, 393]}, "its_share_of_the_ions'_permittivity": {"r²SCAN+rVV10": [0.41, 0.41, 0.95], "PBEsol": [0.43, 0.43, 0.94], "LDA": [0.39, 0.39, 0.94]}, "the_cell's_lowest_and_highest_optical_vibration_per_cm": {"PBEsol": [98, 745]}, "gap_eV": {"r²SCAN+rVV10": 2.31, "PBEsol": 1.58, "LDA": 1.71, "HSE06": 3.48, "dielectric-dependent hybrid": 3.91}, "dielectric-dependent_hybrid's_share_of_exact_exchange": 0.219, "space_group": {"r²SCAN+rVV10": "Cmmm", "PBEsol": "Cmmm", "LDA": "Cmmm"}, "a_b_c_A": {"r²SCAN+rVV10": [4.753, 4.753, 3.135], "PBEsol": [4.767, 4.767, 3.14], "LDA": [4.721, 4.721, 3.118]}, "angles_deg": {"r²SCAN+rVV10": [90.0, 90.0, 87.7], "PBEsol": [90.0, 90.0, 87.6], "LDA": [90.0, 90.0, 87.8]}, "volume_per_formula_unit_A3": {"r²SCAN+rVV10": 35.39, "PBEsol": 35.63, "LDA": 34.72}, "what_explains_them_in_r²SCAN+rVV10": {"by_element": {"Sb": {"mean_bond_A": 1.996, "shortest_bond_A": 1.946, "coordination": 5.9, "largest_shift_A": 0.0, "mean_PBEsol_born_charge_along_a_b_c_e": [4.63, 4.63, 5.63]}, "Sc": {"mean_bond_A": 2.088, "shortest_bond_A": 2.067, "coordination": 5.9, "largest_shift_A": 0.0, "mean_PBEsol_born_charge_along_a_b_c_e": [4.03, 4.03, 4.39]}, "O": {"largest_shift_A": 0.06, "mean_PBEsol_born_charge_along_a_b_c_e": [-2.17, -2.17, -2.51]}}, "framework's_bonds": {"ideal": 48, "lost": 0, "new": 0}, "valence_edge": {"over_the_mean_potential_at_the_oxygen_cores_eV": 122.51, "elements'_shares": {"O": 1.0}}, "conduction_edge": {"over_the_mean_potential_at_the_oxygen_cores_eV": 124.82, "elements'_shares": {"Sb": 0.43, "O": 0.37, "Sc": 0.2}}}, "changes": {"from": "rutile TiO₂, stress-free", "1000 over the mean static permittivity": {"r²SCAN+rVV10": 69.1, "PBEsol": 64.6, "LDA": 65.8, "methods_agree_on_the_sign": "yes"}, "the permittivity between fields of ±1 MV/cm along the most polarisable axis": {"r²SCAN+rVV10": -289.4, "PBEsol": -399.3, "LDA": -257.0, "methods_agree_on_the_sign": "yes"}, "the gap, in eV": {"r²SCAN+rVV10": 0.1, "PBEsol": -0.29, "LDA": -0.13, "HSE06": 0.08, "dielectric-dependent hybrid": 0.91, "methods_agree_on_the_sign": "no"}}, "r²SCAN+rVV10_structure": {"cell_A": [[4.847, 4.847, 0.0], [4.657, -4.657, 0.0], [-4.752, -0.095, -6.271]], "fractional_positions": {"Sb": "0.3750 0.8750 0.7500; 0.1250 0.6250 0.2500; 0.8750 0.3750 0.7500; 0.6250 0.1250 0.2500", "Sc": "0.2500 0.2500 0.5000; 0.0000 0.0000 0.0000; 0.7500 0.7500 0.5000; 0.5000 0.5000 0.0000", "O": "0.3750 0.1704 0.7500; 0.3750 0.5796 0.7500; 0.0622 0.7500 0.5000; 0.4378 0.7500 0.5000; 0.1250 0.3296 0.2500; 0.1250 0.9204 0.2500; 0.1878 0.5000 0.0000; 0.8750 0.0796 0.7500; 0.8750 0.6704 0.7500; 0.5622 0.2500 0.5000; 0.9378 0.2500 0.5000; 0.6250 0.4204 0.2500; 0.3122 0.0000 0.0000; 0.6878 0.0000 0.0000; 0.6250 0.8296 0.2500; 0.8122 0.5000 0.0000"}}, "run_times": ["a search with the learned potential PET-MAD, 3 runs (24 atoms): 70 to 89 s each on 16 vCPUs (AMD EPYC, Intel Xeon).", "a search with the learned potential PET-MAD, 3 runs (24 atoms): 118 to 151 s each on 32 vCPUs (AMD EPYC).", "PBEsol relaxation in VASP, 10 runs (24 atoms): 46 to 333 s each on 16 vCPUs (AMD EPYC, Intel Xeon).", "PBEsol forces on displaced atoms in VASP, 2 runs (24 atoms): 576 to 1,104 s each on 16 vCPUs (AMD EPYC).", "r²SCAN+rVV10 relaxation in VASP, 3 runs (24 atoms): 377 to 980 s each on 16 vCPUs (AMD EPYC, Intel Xeon).", "PBEsol permittivity and Born charges by perturbation theory in VASP, 3 runs (24 atoms): 1,428 to 1,863 s each on 16 vCPUs (AMD EPYC, Intel Xeon).", "r²SCAN+rVV10 forces on displaced atoms in VASP, 4 runs (24 atoms): 446 to 999 s each on 16 vCPUs (AMD EPYC).", "r²SCAN+rVV10 relaxation under constant forces in VASP (24 atoms): 1,157 s on 16 vCPUs (AMD EPYC).", "r²SCAN+rVV10 levels on a fine mesh in VASP (24 atoms): 392 s on 16 vCPUs (AMD EPYC).", "PBEsol relaxation under constant forces in VASP (24 atoms): 194 s on 16 vCPUs (AMD EPYC).", "PBEsol levels on a fine mesh in VASP, 4 runs (24 atoms): 246 to 434 s each on 16 vCPUs (AMD EPYC, Intel Xeon).", "LDA relaxation in VASP, 3 runs (24 atoms): 88 to 378 s each on 16 vCPUs (AMD EPYC).", "LDA forces on displaced atoms in VASP, 3 runs (24 atoms): 153 to 855 s each on 16 vCPUs (AMD EPYC).", "LDA permittivity and Born charges by perturbation theory in VASP (24 atoms): 1,881 s on 16 vCPUs (AMD EPYC).", "LDA relaxation under constant forces in VASP (24 atoms): 256 s on 16 vCPUs (AMD EPYC).", "LDA levels on a fine mesh in VASP (24 atoms): 388 s on 16 vCPUs (AMD EPYC).", "HSE06 single point in VASP, 3 runs (24 atoms): 864 to 913 s each on 32 vCPUs (AMD EPYC).", "dielectric-dependent hybrid single point in VASP (24 atoms): 805 s on 32 vCPUs (Intel Xeon)."]}